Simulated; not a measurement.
{"formula": "NH4NiPO4·H2O", "space_group": "Pmn2_1", "property": "magnetic ordering temperature, exchange couplings and magnons", "method": {"name": "r²SCAN+U+rVV10 (U = 2.4 eV on Ni) fit to collinear orders' energies, with a classical Monte Carlo", "program": "The DFT code and UppASD 6.0.2", "known_error": "On oxides and fluorides with a U it was mostly too low, and came within a quarter of the measured ordering temperature for 7 of 9 in our first test but only 1 of 11 in a second, where it gave 0.1 to 2 times the measured one, and it was far too high for a ferromagnetic iodide."}, "notes": ["These values belong to the calculated collinear order, which may well not be the real one, and another order would have others.", "The couplings are from the energies of collinear orders, with the relaxed crystal held. 16 runs were made, in cells of up to 56 atoms. The k-meshes have 24 to 48 points.", "The model leaves out anisotropy, which can hold a collinear order against a small gain.", "The Curie–Weiss temperature is much rougher than an ordering temperature, and can have the wrong sign where couplings compete.", "A coupling's neighbours are the number of such pairs that an atom of its first site has, on average.", "With the same couplings, quantum spins S would have mean-field and Curie–Weiss temperatures (S + 1)/S times as large as these classical ones.", "With a U the couplings and magnons may still be too strong. Classical spins order too low, which can hide that in the temperature.", "The remaining notes are on the crystal's structure and ground state.", "In our tests on oxides of divalent Mn or Ni, the gap in r²SCAN with a U was mostly too narrow, by up to 1.8 eV.", "r²SCAN+U+rVV10 can choose the wrong magnetic order, or give one to a crystal that really has none."], "caution": "Some of these results are doubtful; see the notes after them.", "structure": {"cell": {"a": 5.536, "b": 8.746, "c": 4.696}, "sites": [["N", "2a", 0, 0.0282, 0], ["H", "2a", 0, 0.9563, 0.1771], ["H", "2a", 0, 0.9626, 0.8138], ["H", "4b", 0.1402, 0.3115, 0.5565], ["H", "4b", 0.1532, 0.0946, 0.0053], ["Ni", "2a", 0, 0.4803, 0.1411], ["P", "2a", 0, 0.6911, 0.5668], ["O", "2a", 0, 0.2971, 0.4328], ["O", "2a", 0, 0.6671, 0.8869], ["O", "2a", 0, 0.8637, 0.5033], ["O", "4b", 0.2218, 0.6139, 0.4192]], "relaxed_in": "r²SCAN+U+rVV10 (U = 2.4 eV on Ni)", "starting_structure": "a calculated one from the Materials Project"}, "values": {"neel_temperature_K": null, "mean_field_temperature_K": null, "curie_weiss_temperature_K": -19, "model_keeps_the_order": false, "magnon_bandwidth_meV": null, "mean_spins_with_what_they_induce_μB": {"Ni": 2.0}, "chief_couplings": [{"pair": "Ni–Ni", "distance_Å": 3.65, "neighbours": 4, "spins": "half opposed", "J_meV": -0.65}, {"pair": "Ni–Ni", "distance_Å": 4.7, "neighbours": 2, "spins": "parallel", "J_meV": 0.05}, {"pair": "Ni–Ni", "distance_Å": 5.54, "neighbours": 2, "spins": "opposed", "J_meV": -1.17}, {"pair": "Ni–Ni", "distance_Å": 7.26, "neighbours": 4, "spins": "opposed", "J_meV": 0.01}, {"pair": "Ni–Ni", "distance_Å": 8.75, "neighbours": 2, "spins": "opposed", "J_meV": 0.0}]}, "ground_state": {"method": "r²SCAN+U+rVV10", "program": "dft", "energy_above_hull_meV_per_atom": 0, "magnetic_order": "antiferromagnetic"}, "notes_on_the_results": {"notes": ["They are fitted to E = −Σ J e·e over pairs of unit vectors, so a positive J favours parallel spins. There are 5 couplings, out to 8.7 Å, which take in those of longer bonds. The fit misses the energies by 0.00 meV per spin, where those energies span 3.6 meV per spin.", "All of one atom's couplings add up to: Ni +2.42 meV. In such a sum each counts as positive where it favours this order. In the model, parallel spins lie 3.6 meV per spin above this order, with the structure held.", "Cooled in UppASD, the model ends in a spiral or canted state, 0.18 meV per spin below this order. That gain is 13.0% of the cooled state's energy. In that state the Ni–Ni pairs at 3.65 Å that are parallel in this order have a mean cosine of −0.28, and the Ni–Ni pairs at 3.65 Å that are opposed in this order have a mean cosine of −0.28.", "In a classical Monte Carlo (UppASD) the cooled state orders at 3.1 K, against 11 K in mean field. Since that state isn't the collinear order that was calculated, neither of its temperatures is given as a value. In one direction its order has next to no stiffness, since its layers or chains are hardly coupled or since couplings cancel, and a lone layer or chain of such spins never quite orders. So the Monte Carlo's figure is only an estimate: the temperature at which the order spreads across the finite sample that was simulated, or across one of its layers. Whether and where the real crystal orders would depend on its anisotropy and on quantum fluctuations, which are left out."]}, "run_times": {"this_property": ["r²SCAN+U+rVV10 single point, 16 runs (spin-polarised): from 10 s (28 atoms, 48 k-points) to 28 s (56 atoms, 24 k-points) on 16 vCPUs (AMD EPYC), summing to 5.0 min.", "UppASD, classical Heisenberg Monte Carlo temperature scan with the model's ground state (4 spins and 28 couplings per cell, supercells of some thousands of spins): 2.4 min on 16 vCPUs (AMD EPYC).", "Together these used 2.0 vCPU-hours."]}}